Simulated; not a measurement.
{"formula": "Ca2Mn2N3", "space_group": "C2/m", "property": "magnetic ground state among collinear orders", "method": {"name": "r²SCAN", "program": "dft", "known_error": "On metals of V to Ni other than oxides and halides in our tests, it told rightly whether a magnet has a net moment or is an antiferromagnet in 82 of 96, made strong magnets' net moments 14% too large on average, and gave moments to 13 of 22 that have no magnetic order. Its competing phases and elements may have used any of our builds. Put on one zero, their energies agreed within 0.13 meV per atom in nine of ten, but about one magnetic run in fifty ended in another state."}, "notes": ["The moments are spins alone, and a site's is that within a sphere whose radius is about 0.4 of its atom's shortest bond.", "A label such as N2 counts that element's sites, in the structure's order.", "Plain r²SCAN's moments in the antiferromagnetic metals that we tested were about right where the measured ones are large, but 1 to 2 μB too high where those are about 2 μB or less. Plain r²SCAN also gives moments, small or large, to many metals that have no magnetic order."], "caution": "Some of these results are doubtful; see the notes after them.", "structure": {"cell": {"a": 10.729, "b": 3.254, "c": 5.572, "beta": 106.84}, "sites": [["Ca", "4i", 0.3859, 0, 0.6851], ["Mn", "4i", 0.1511, 0, 0.8863], ["N", "2a", 0, 0, 0], ["N", "4i", 0.2837, 0, 0.2407]], "relaxed_in": "r²SCAN", "starting_structure": "a calculated one, made by putting other elements into a structure from the Materials Project or the Crystallography Open Database and relaxing it with the learned potential PET-OMat"}, "values": {"magnetic_order": "antiferromagnetic", "kind_of_order_is_decided_in_this_method": true, "net_moment_μB_per_formula_unit": 0.0, "site_moments_μB": {"Mn": [2.84, -2.84], "N2": [0.05, -0.05]}, "list_of_orders": [{"order": "the ground state's order (spins opposed in all of the Mn–Mn pairs at 2.82 Å, all at 3.87 Å and all at 4.40 Å)", "energy_meV_per_magnetic_atom": -341}, {"order": "spins opposed in all of the Mn–Mn pairs at 2.82 Å, all at 3.87 Å and none at 4.40 Å", "energy_meV_per_magnetic_atom": -287}, {"order": "spins opposed in all of the Mn–Mn pairs at 2.82 Å, none at 3.87 Å and all at 4.40 Å", "energy_meV_per_magnetic_atom": -239}, {"order": "spins opposed in half of the Mn–Mn pairs at 2.82 Å, all at 3.87 Å and all at 4.40 Å", "energy_meV_per_magnetic_atom": -186}, {"order": "parallel spins", "energy_meV_per_magnetic_atom": 0}]}, "ground_state": {"method": "r²SCAN", "program": "dft", "energy_above_hull_meV_per_atom": 10}, "notes_on_the_results": {"notes": ["By their coarse meshes of k-points, the list's energies can be several meV off.", "Spins are opposed in all of the Mn–Mn pairs at 2.68 Å and in none at 3.25 Å. The spins form alternating (100) layers, 2.0 to 3.1 Å apart. The pairs that N bridges at over 140° are Mn–N–Mn at 3.81 Å (180°), all opposed.", "This is the lowest state found from 12 collinear starts. The list's distances and energies, per Mn, are from rougher runs with fewer k-points, on the structure relaxed from parallel spins. With the two compared states relaxed and with the full k-points, this state lies 410 meV per Mn below parallel spins. The list leaves out further states, from −185 up.", "Without a U, r²SCAN may turn an insulating nitride with moments into a metal: in our tests HSE06 opened a gap of over 0.3 eV in 12 of 40 such metals."]}}